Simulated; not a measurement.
{"formula": "Au7Ga", "space_group": "Fm-3m", "property": "plasma frequency and Fermi velocity", "method": {"name": "r²SCAN", "program": "The DFT code and BoltzTraP2 26.3.1", "known_error": "In our tests on 28 metals, its plasma frequencies missed the measured ones by 13% in the median and were mostly too high, most of all in the magnets Fe and FeSn, at 1.7 and 2.6 times the measured."}, "notes": ["BoltzTraP2 interpolated the bands from 816 irreducible k-points. The sums over the Fermi surface are at 300 K, without spin–orbit coupling. The plasma frequency is Drude's, unscreened. All electrons are taken to have one mean free path λ, which isn't calculated. Correlations that make electrons heavier are left out."], "values": {"plasma_frequency_eV": 6.69, "rms_fermi_velocity_1e5_m_per_s": 9.26, "resistivity_times_mean_free_path_1e-16_ohm_m2": 10.8}, "structure": {"cell": {"a": 8.22}, "sites": [["Au", "4a", 0, 0, 0], ["Au", "24d", 0, 0.25, 0.25], ["Ga", "4b", 0.5, 0.5, 0.5]], "relaxed_in": "r²SCAN", "starting_structure": "a calculated one from the Alexandria database"}, "ground_state": {"method": "r²SCAN", "program": "dft", "energy_above_hull_meV_per_atom": 40, "magnetic_order": "none"}, "notes_on_the_results": {"notes": ["On their own k-mesh, these sums have 0.35 states per eV and atom at the Fermi level."]}, "run_times": {"this_property": ["r²SCAN single point with band energies, 3 runs (8 atoms, 7×7×7 k-mesh): from 10 s (bands at 29 k-points) to 15 s (bands at 145 k-points) on 4 vCPUs (AMD EPYC), summing to 40 s.", "r²SCAN single point with band energies, 6 runs (8 atoms, 7×7×7 k-mesh): from 7 s (bands at 335 k-points) to 15 s (bands at 320 k-points) on 16 vCPUs, summing to 72 s.", "BoltzTraP2, band interpolation and Boltzmann transport, 5 runs (8 atoms, 4 bands): from 8 s (29 irreducible k-points) to 14 s (816 irreducible k-points) on 4 vCPUs (AMD EPYC), summing to 53 s.", "Together these used 25 vCPU-minutes."]}}